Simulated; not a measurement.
{"formula": "K2Cd2Si2O7", "space_group": "P-31m", "property": "spin–orbit splittings at the band edges", "method": {"name": "r²SCAN with spin–orbit coupling", "program": "dft", "known_error": "In our tests on 11 semiconductors with no atom heavier than tellurium, r²SCAN's split-off energies were typically 5% under the measured ones (in Carrier and Wei, arXiv:cond-mat/0403409), while its gaps are usually too narrow, and its spin splittings have had only one test against measurement (Sakano et al., arXiv:1205.3005)."}, "notes": ["The bands, and so the gap, were made self-consistent with spin–orbit coupling, with no atom moved.", "The crystal has an inversion, which with time reversal keeps every level twofold, so no band's spins are split.", "The remaining notes are on the crystal's structure and ground state.", "The gap in r²SCAN is typically 20 to 30% too narrow, by our tests."], "values": {"r²SCAN_gap_without_the_coupling_eV": 3.35, "r²SCAN_gap_with_the_coupling_eV": 3.34, "valence_top_at": "H", "conduction_bottom_at": "Γ", "valence_spin_splitting_meV": 0, "valence_spin_splitting_coefficient_α_eV_Å": 0, "conduction_spin_splitting_meV": 0, "conduction_spin_splitting_coefficient_α_eV_Å": 0}, "structure": {"cell": {"a": 5.344, "c": 6.849}, "sites": [["K", "2c", "1/3", "2/3", 0], ["Cd", "2d", "1/3", "2/3", 0.5], ["Si", "2e", 0, 0, 0.2443], ["O", "1a", 0, 0, 0], ["O", "6k", 0.2959, 0, 0.3019]], "relaxed_in": "r²SCAN", "starting_structure": "a calculated one, made by putting other elements into a structure from the Materials Project or the Crystallography Open Database and relaxing it with the learned potential PET-OMat"}, "ground_state": {"method": "r²SCAN", "program": "dft", "energy_above_hull_meV_per_atom": 0, "magnetic_order": "none"}, "notes_on_the_results": {"notes": ["Without the coupling, neither edge is a threefold level that lies clear of the other bands, so no split-off energy is given."]}, "run_times": {"this_property": ["r²SCAN+SOC single point with band energies (13 atoms, 81 k-points, with a search for the band edges over many further k-points): 11 s on 16 vCPUs (AMD EPYC)."]}}